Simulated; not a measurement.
{"formula": "Ti5B2Se", "space_group": "I4/mcm", "property": "plasma frequency and Fermi velocity", "method": {"name": "r²SCAN", "program": "The DFT code and BoltzTraP2 26.3.1", "known_error": "In our tests on 28 metals, its plasma frequencies missed the measured ones by 13% in the median and were mostly too high, most of all in the magnets Fe and FeSn, at 1.7 and 2.6 times the measured."}, "notes": ["BoltzTraP2 interpolated the bands from 324 irreducible k-points. The sums over the Fermi surface are at 300 K, without spin–orbit coupling. The plasma frequency is Drude's, unscreened. All electrons are taken to have one mean free path λ, which isn't calculated. Correlations that make electrons heavier are left out.", "These are the figures of the magnetic order that is given, and can change much with that order.", "The remaining notes are on the crystal's structure and ground state.", "r²SCAN can give a metal moments that are too large, or that the real one lacks, and can choose the wrong order."], "values": {"plasma_frequency_eV": 2.01, "rms_fermi_velocity_1e5_m_per_s": 1.76, "resistivity_times_mean_free_path_1e-16_ohm_m2": 24.0, "lowest_plasma_frequency_eV": 1.74, "highest_plasma_frequency_eV": 2.13, "resistivity_times_mean_free_path_along_best_axis_1e-16_ohm_m2": 21.7, "resistivity_times_mean_free_path_along_worst_axis_1e-16_ohm_m2": 30.5}, "structure": {"cell": {"a": 6.066, "c": 11.54}, "sites": [["Ti", "4c", 0, 0, 0], ["Ti", "16l", 0.1712, 0.6712, 0.1344], ["B", "8h", 0.3899, 0.8899, 0], ["Se", "4a", 0, 0, 0.25]], "relaxed_in": "r²SCAN", "starting_structure": "a calculated one from the Alexandria database"}, "ground_state": {"method": "r²SCAN", "program": "dft", "energy_above_hull_meV_per_atom": 28, "magnetic_order": "antiferromagnetic"}, "notes_on_the_results": {"notes": ["The plasma frequency is 2.13 eV in the ab plane and 1.74 along c, with a root mean square of 2.01. On their own k-mesh, these sums have 0.66 states per eV and atom at the Fermi level.", "The resistivity times λ is 21.7 × 10⁻¹⁶ Ω m² in the ab plane and 30.5 along c, with a harmonic mean of 24.0."]}, "run_times": {"this_property": ["r²SCAN single point with band energies, 7 runs (32 atoms, 216 k-points, spin-polarised): from 48 s (bands at 30 k-points) to 4.7 min (bands at 320 k-points) on 16 vCPUs (AMD EPYC), summing to 17 min.", "BoltzTraP2, band interpolation and Boltzmann transport, 4 runs (32 atoms, 36 bands): from 6 s (30 irreducible k-points) to 9 s (324 irreducible k-points) on 4 vCPUs (AMD EPYC), summing to 28 s.", "Together these used 4.5 vCPU-hours."]}}